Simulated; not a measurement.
{"formula": "Ag2Be2F7", "space_group": "C2/m", "property": "effective masses", "method": {"name": "r²SCAN without spin–orbit coupling or phonons, as the bare bands' conductivity masses, averaged over each edge's carriers at 300 K", "program": "The DFT code and BoltzTraP2 26.3.1"}, "notes": ["A carrier's mass is the harmonic mean over directions.", "The distance to the next band is the least at one k-point, among the states within 0.1 eV of the edge.", "The moments are held in their order, which a real crystal may have lost at 300 K. Another order, even of nearly the same energy, can halve or double a heavy mass.", "Values are capped at 50 mₑ. A heavier mass is only rough, and the interpolation's noise can make it far too light.", "The remaining notes are on the crystal's structure and ground state.", "r²SCAN can choose the wrong magnetic order, or give one to a crystal that really has none."], "caution": "Some of these results are doubtful; see the notes after them.", "structure": {"cell": {"a": 7.134, "b": 9.136, "c": 4.452, "beta": 104.9}, "sites": [["Ag", "4g", 0, 0.3008, 0], ["Be", "4i", 0.2007, 0, 0.4195], ["F", "2c", 0, 0, 0.5], ["F", "4i", 0.3636, 0, 0.731], ["F", "8j", 0.2206, 0.1399, 0.238]], "relaxed_in": "r²SCAN", "starting_structure": "a calculated one from the Alexandria database"}, "values": {"electron_mass_mₑ": 6.0, "electron_masses_by_direction_mₑ": {"along b": 2.1, "at 7° from a": "over 50", "at 7° from the normal to the ab plane": "over 50"}, "electron_density_of_states_mass_mₑ": 14, "effective_density_of_conduction_states_at_300_K_per_cm3": 1.3e+21, "distance_to_the_next_conduction_band_of_its_spin_eV": 3.49, "hole_mass_mₑ": 8.6, "hole_masses_by_direction_mₑ": {"along b": 3.1, "at 2° from the normal to the bc plane": 43, "at 2° from c": "over 50"}, "hole_density_of_states_mass_mₑ": 15, "effective_density_of_valence_states_at_300_K_per_cm3": 1.5e+21, "distance_to_the_next_valence_band_of_its_spin_eV": 0.28}, "ground_state": {"method": "r²SCAN", "program": "dft", "energy_above_hull_meV_per_atom": 13, "magnetic_order": "antiferromagnetic"}, "notes_on_the_results": {"notes": ["Electrons: 2.11 mₑ along b, 51 at 7° from a and 320 at 7° from the normal to the ab plane, with a harmonic mean of 6.04. Their density-of-states mass, with all bands and valleys, is 14.1 mₑ. At the edge's own wavevector, the next band of its spin lies 4.74 eV higher. Among the states within 0.1 eV of the edge, that vertical distance falls to about 3.49 eV.", "Holes: 3.15 mₑ along b, 42.8 at 2° from the normal to the bc plane and 140 at 2° from c, with a harmonic mean of 8.62. Their density-of-states mass, with all bands and valleys, is 15.5 mₑ. At the edge's own wavevector, the next band of its spin lies 0.49 eV lower. Among the states within 0.1 eV of the edge, that vertical distance falls to about 0.28 eV.", "The gap of these bands, 0.33 eV, is well under HSE06's, 0.73, so their edges may be other states than the real ones, or have other shapes.", "The magnetic cell is twice as large as the crystal's primitive cell. That folds the bands, so the next band can be the same one, brought from another wavevector.", "The remaining notes are on the crystal's structure and ground state.", "Without a U, the gap in r²SCAN of a compound with moments on an open d shell can be several times too narrow."], "on_the_method": {"known_error": "We have no test on magnets or on bands as narrow as its electrons' and holes', whose masses depend strongly on the functional, and whose real carriers often hop as small polarons."}}, "run_times": {"this_property": ["r²SCAN single point with band energies, 6 runs (22 atoms, 144 k-points, spin-polarised): from 15 s (bands at 1 k-point) to 2.8 min (bands at 320 k-points) on 16 vCPUs (Intel Xeon), summing to 6.5 min.", "BoltzTraP2, band interpolation and Boltzmann transport (22 atoms, 8 bands, 380 irreducible k-points): 6 s on 4 vCPUs (AMD EPYC).", "Together these used 1.7 vCPU-hours."]}}